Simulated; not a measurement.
{"formula": "Sn", "space_group": "Pm-3m", "property": "band gap", "method": {"name": "HSE06, without phonons or spin–orbit coupling", "program": "dft", "known_error": "In our tests HSE06 closed several narrow gaps, of up to 0.3 eV, and an optical one of 0.75 eV. A zero can also be false where the real crystal has a lower symmetry."}, "notes": ["The remaining notes are on the crystal's structure and ground state.", "r²SCAN puts grey tin, the reference for Sn, about 0.1 eV per atom too far below white tin, the metal (against the real difference in Mehl et al., arXiv:2010.07168). So a metal's formation energy can be about 0.1 eV too high for each Sn atom, as our fit to measured intermetallics also finds, with a wide scatter. That changes its energy above the hull only where elemental Sn is a competing phase."], "caution": "The crystal's structure or ground state is in some doubt; see the notes after the results.", "structure": {"cell": {"a": 3.056}, "sites": [["Sn", "1a", 0, 0, 0]], "relaxed_in": "r²SCAN", "starting_structure": "a calculated one from the Open Quantum Materials Database"}, "values": {"band_gap_eV": 0.0, "band_gap_with_spin_orbit_eV": null}, "measured": ["Measured on Sn (Fd-3m): band gap 0 eV (at an unstated temperature).", "Measured on Sn (α, Fd-3m): band gap 0.0 eV (0 K).", "Measured on Sn (α, Fd-3m): band gap 0.0 eV (300 K)."], "ground_state": {"method": "r²SCAN", "program": "dft", "energy_above_hull_meV_per_atom": 142, "band_gap_eV": 0.0, "band_gap_with_spin_orbit_eV": 0.0, "magnetic_order": "none"}, "notes_on_the_results": {"notes": ["HSE06 with spin–orbit coupling wasn't run, since so plain a metal would have no gap with it either.", "The remaining notes are on the crystal's structure and ground state.", "Another structure of this formula, a measured one (COD 9008568) in space group Fd-3m, lies 142 meV per atom below the crystal."]}, "run_times": {"this_property": ["HSE06 single point with band energies (1 atom, 500 k-points, bands at 4 k-points): 8 s on 16 vCPUs (Intel Xeon)."]}}